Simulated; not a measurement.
{"formula": "CH6GeI3N3", "space_group": "P2_1/c", "property": "effective masses", "method": {"name": "r²SCAN+rVV10 without spin–orbit coupling or phonons, as the bare bands' conductivity masses, averaged over each edge's carriers at 300 K", "program": "The DFT code and BoltzTraP2 26.3.1", "known_error": "In our tests against HSE06 with spin–orbit coupling, r²SCAN's mean masses were 8% off for the electrons of 12 semiconductors and 13% off for the holes of nine, which were mostly too light."}, "notes": ["A carrier's mass is the harmonic mean over directions.", "The distance to the next band is the least at one k-point, among the states within 0.1 eV of the edge.", "Spin–orbit coupling on its heavy atoms can change the masses markedly.", "Coordinates of k are in the reciprocal axes of the conventional cell.", "The remaining notes are on the crystal's structure and ground state.", "The gap in r²SCAN+rVV10 is typically 20 to 30% too narrow, by our tests."], "structure": {"cell": {"a": 9.112, "b": 7.24, "c": 17.824, "beta": 120.64}, "sites": [["Ge", "4e", 0.0302, 0.0979, 0.2605], ["C", "4e", 0.3233, 0.6911, 0.5811], ["N", "4e", 0.1692, 0.6692, 0.5707], ["N", "4e", 0.3415, 0.7169, 0.0218], ["N", "4e", 0.4586, 0.6188, 0.6503], ["H", "4e", 0.0667, 0.7298, 0.5201], ["H", "4e", 0.1564, 0.6189, 0.6199], ["H", "4e", 0.2373, 0.6801, 0.9648], ["H", "4e", 0.4483, 0.5683, 0.7002], ["H", "4e", 0.4554, 0.7171, 0.025], ["H", "4e", 0.4233, 0.1382, 0.8402], ["I", "4e", 0.1191, 0.158, 0.6549], ["I", "4e", 0.2028, 0.1785, 0.9097], ["I", "4e", 0.3115, 0.638, 0.8109]], "relaxed_in": "r²SCAN+rVV10", "starting_structure": "a measured one from the Crystallography Open Database"}, "values": {"electron_mass_mₑ": 1.3, "electron_masses_by_direction_mₑ": {"at 5° from a": 0.75, "at 5° from the normal to the ab plane": 1.1, "along b": 8.4}, "electron_density_of_states_mass_mₑ": 1.8, "effective_density_of_conduction_states_at_300_K_per_cm3": 6e+19, "conduction_bottom_at": "Γ", "distance_to_the_next_conduction_band_eV": 0.0, "hole_mass_mₑ": 2.3, "hole_masses_by_direction_mₑ": {"along b": 1.9, "at 11° from a": 1.9, "at 11° from the normal to the ab plane": 3.9}, "hole_density_of_states_mass_mₑ": 3.4, "effective_density_of_valence_states_at_300_K_per_cm3": 1.5e+20, "valence_top_at": "near k = (0.33, 0, −0.33)", "distance_to_the_next_valence_band_eV": 0.0}, "ground_state": {"method": "r²SCAN+rVV10", "program": "dft", "energy_above_hull_meV_per_atom": 30, "magnetic_order": "none"}, "run_times": {"this_property": ["r²SCAN+rVV10 single point with band energies, 7 runs (56 atoms, 12 k-points): from 7 s (bands at 1 k-point) to 3.6 min (bands at 320 k-points) on 16 vCPUs, summing to 10 min.", "BoltzTraP2, band interpolation and Boltzmann transport (56 atoms, 12 bands, 488 irreducible k-points): 10 s on 4 vCPUs (AMD EPYC).", "Together these used 2.8 vCPU-hours."]}}